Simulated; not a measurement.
{"formula": "Ca4VF10", "space_group": "C2/m", "property": "magnetic ordering temperature, exchange couplings and magnons", "method": {"name": "r²SCAN+U (U = 1 eV on V) fit to collinear orders' energies, with a classical Monte Carlo", "program": "The DFT code and UppASD 6.0.2", "known_error": "On oxides and fluorides with a U it was mostly too low, and came within a quarter of the measured ordering temperature for 7 of 9 in our first test but only 1 of 11 in a second, where it gave 0.1 to 2 times the measured one, and it was far too high for a ferromagnetic iodide."}, "notes": ["The couplings are from the energies of collinear orders, with the relaxed crystal held. 12 runs were made, in cells of up to 60 atoms. The k-meshes have 18 to 36 points.", "The Curie–Weiss temperature is much rougher than an ordering temperature, and can have the wrong sign where couplings compete.", "A coupling's neighbours are the number of such pairs that an atom of its first site has, on average.", "With the same couplings, quantum spins S would have mean-field and Curie–Weiss temperatures (S + 1)/S times as large as these classical ones.", "With a U the couplings and magnons may still be too strong. Classical spins order too low, which can hide that in the temperature.", "The remaining notes are on the crystal's structure and ground state.", "In our tests on five chlorides and bromides, the gap in r²SCAN with a U was up to 1.5 eV too narrow. We have tested no fluoride, whose gap may be several eV too narrow.", "r²SCAN+U can choose the wrong magnetic order, or give one to a crystal that really has none."], "caution": "Some of these results are doubtful; see the notes after them.", "values": {"neel_temperature_K": 4.9, "mean_field_temperature_K": 11, "curie_weiss_temperature_K": 1.2, "model_keeps_the_order": true, "magnon_bandwidth_meV": 2.9, "fastest_magnon_speed_km_per_s": 0.57, "mean_spins_with_what_they_induce_μB": {"V": 3.0}, "chief_couplings": [{"pair": "V–V", "distance_Å": 3.72, "neighbours": 2, "spins": "parallel", "J_meV": 0.76}, {"pair": "V–V", "distance_Å": 3.89, "neighbours": 4, "spins": "opposed", "J_meV": -0.31}, {"pair": "V–V", "distance_Å": 6.84, "neighbours": 2, "spins": "parallel", "J_meV": 0.01}]}, "structure": {"cell": {"a": 6.841, "b": 3.722, "c": 15.459, "beta": 96.68}, "sites": [["Ca", "4i", 0.1969, 0, 0.6026], ["Ca", "4i", 0.409, 0, 0.1918], ["V", "2a", 0, 0, 0], ["F", "4i", 0.0643, 0, 0.1391], ["F", "4i", 0.1487, 0, 0.4491], ["F", "4i", 0.2453, 0, 0.7565], ["F", "4i", 0.3619, 0, 0.0425], ["F", "4i", 0.4575, 0, 0.3458]], "relaxed_in": "r²SCAN+U (U = 1 eV on V)", "starting_structure": "a calculated one from the Alexandria database"}, "ground_state": {"method": "r²SCAN+U", "program": "dft", "energy_above_hull_meV_per_atom": 50, "magnetic_order": "antiferromagnetic"}, "notes_on_the_results": {"notes": ["They are fitted to E = −Σ J e·e over pairs of unit vectors, so a positive J favours parallel spins. There are 4 couplings, out to 15.5 Å, which take in those of longer bonds. Of the couplings, 1 is too small to tell from none, and taken as none. The fit has no separate term for 2 bonds within that reach, the shortest at 6.55 Å, so their couplings are either missing or taken in by others. The model lacks a coupling between spins two steps apart along a row of neighbours, at 7.4 Å, which no order in a merely doubled cell can show. The fit misses the energies by 0.01 meV per spin, where those energies span 2.2 meV per spin.", "All of one atom's couplings add up to: V +2.79 meV. In such a sum each counts as positive where it favours this order. In the model, parallel spins lie 1.2 meV per spin above this order, with the structure held.", "In the model this order is stable against every small turn, so no spiral, canting or other order lies lower. But the coupling that the model lacks, two steps along a row, can turn such an order into a spiral, and usually lowers the ordering temperature. So a spiral isn't ruled out for the crystal.", "In one direction its order has next to no stiffness, since its layers or chains are hardly coupled or since couplings cancel, and a lone layer or chain of such spins never quite orders. So the Monte Carlo's figure is only an estimate: the temperature at which the order spreads across the finite sample that was simulated, or across one of its layers. Whether and where the real crystal orders would depend on its anisotropy and on quantum fluctuations, which are left out.", "The magnons are from linear spin-wave theory without anisotropy. The long waves' speed in the slowest direction couldn't be settled.", "The remaining notes are on the crystal's structure and ground state.", "The crystal's relaxation began in space group R-3m with 15 atoms in the primitive cell, and didn't keep that symmetry."]}, "run_times": {"this_property": ["r²SCAN+U single point, 12 runs (spin-polarised): from 10 s (30 atoms, 36 k-points) to 35 s (60 atoms, 18 k-points) on 16 vCPUs (AMD EPYC), summing to 4.9 min.", "UppASD, classical Heisenberg Monte Carlo temperature scan with the model's ground state and spin waves (2 spins and 8 couplings per cell, supercells of some thousands of spins): 24 s on 16 vCPUs (AMD EPYC).", "Together these used 85 vCPU-minutes."]}}